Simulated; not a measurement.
{"formula": "KMgBi", "space_group": "P4/nmm", "property": "phonon spectrum", "method": {"name": "harmonic phonons by finite displacements in r²SCAN+rVV10", "program": "The DFT code for the forces and phonopy 4.13 for the interpolation, with our own scripts for the force constants and sums", "known_error": "In our tests of r²SCAN on insulators without moments, the highest optical frequency at Γ, without any longitudinal shift, was typically 1.3% from the measured one (91 crystals) and the entropy at 298 K 1.2% (62), with nine in ten within about 6 and 4%, but one soft polar mode was 30% too low."}, "notes": ["The force constants are from frozen waves at 8 distinct wavevectors, on a superlattice that is at least 13 Å across.", "The LO–TO splitting is from Born charges and ε∞ found by perturbation theory with r²SCAN.", "The optical frequencies at Γ are without the shift of the longitudinal modes.", "The sums over the modes are given whether or not the crystal survives to each temperature, and leave out anharmonicity and thermal expansion.", "An instability between the calculated wavevectors could be missed, as could a weak one to a uniform strain.", "The Debye temperature is that of a Debye spectrum with the same mean frequency, and can lie far from the usual one, which rests on the sound waves.", "The dispersion's lines are in the reciprocal axes of the conventional cell, and run from Γ up to the wave that doubles the primitive cell. A point with * is interpolated, which is least sure for the lowest branches, and can make a real mode imaginary. At ζ = 0 the longitudinal modes have their shift for that direction.", "The vibrations are calculated without spin–orbit coupling, which can shift them with such heavy atoms.", "The remaining notes are on the crystal's structure and ground state.", "The ground state's two gaps alone don't show whether spin–orbit coupling has inverted the bands.", "Without spin–orbit coupling, the gap in r²SCAN+rVV10 of a compound of Pb, Bi or Po can be far wider than the real one, as it is in PbTe and Bi₂Te₃.", "With spin–orbit coupling a gap in r²SCAN+rVV10 is usually too narrow, unless the bands are inverted, so it needn't be nearer the real one than the gap without."], "values": {"has_imaginary_modes": false, "highest_frequency_cm-1": 261, "optical_frequencies_at_gamma_cm-1": [59, 59, 83, 98, 98, 100, 107, 107, 115, 178, 178, 195, 219, 219, 255], "highest_longitudinal_frequency_at_gamma_cm-1": 256, "frequencies_at_zone_boundary_cm-1": {"Z": [20, 20, 43, 56, 56, 73, 94, 94, 110, 110, 112, 122, 178, 178, 195, 219, 219, 256], "R": [46, 46, 55, 55, 82, 82, 90, 90, 96, 96, 124, 124, 196, 196, 203, 203, 239, 239], "X": [53, 53, 55, 55, 81, 81, 96, 96, 96, 96, 116, 116, 195, 195, 202, 202, 235, 235], "M": [58, 58, 68, 68, 78, 78, 92, 92, 104, 104, 121, 121, 167, 167, 190, 190, 261, 261], "A": [62, 62, 62, 62, 72, 72, 104, 104, 107, 107, 113, 113, 167, 167, 190, 190, 258, 258]}, "dispersion_cm-1": {"(ζ, 0, 0)": {"ζ = 0": [0, 0, 0, 59, 59, 83, 98, 100, 105, 107, 107, 115, 178, 195, 206, 219, 219, 255], "ζ = 1/8*": [12, 18, 27, 60, 64, 81, 97, 97, 102, 106, 110, 117, 180, 193, 209, 217, 218, 251], "ζ = 1/4*": [27, 35, 49, 61, 73, 78, 94, 96, 99, 103, 113, 119, 186, 192, 210, 215, 215, 244], "ζ = 3/8*": [42, 47, 57, 60, 78, 79, 94, 96, 97, 99, 115, 118, 193, 194, 201, 210, 225, 240], "ζ = 1/2": [53, 53, 55, 55, 81, 81, 96, 96, 96, 96, 116, 116, 195, 195, 202, 202, 235, 235]}, "(ζ, ζ, 0)": {"ζ = 0": [0, 0, 0, 59, 59, 83, 98, 100, 105, 107, 107, 115, 178, 195, 206, 219, 219, 255], "ζ = 1/8*": [17, 25, 38, 63, 66, 80, 95, 97, 101, 108, 109, 118, 176, 193, 213, 214, 219, 247], "ζ = 1/4": [38, 45, 60, 70, 72, 80, 92, 95, 100, 106, 114, 119, 172, 189, 196, 206, 233, 247], "ζ = 3/8*": [55, 56, 66, 67, 76, 79, 93, 94, 103, 105, 118, 119, 169, 176, 189, 192, 253, 257], "ζ = 1/2": [58, 58, 68, 68, 78, 78, 92, 92, 104, 104, 121, 121, 167, 167, 190, 190, 261, 261]}, "(0, 0, ζ)": {"ζ = 0": [0, 0, 0, 59, 59, 83, 98, 98, 107, 107, 115, 123, 178, 178, 195, 219, 219, 256], "ζ = 1/8*": [7, 7, 14, 58, 58, 82, 97, 97, 107, 107, 114, 123, 178, 178, 195, 219, 219, 256], "ζ = 1/4*": [14, 14, 27, 58, 58, 79, 96, 96, 108, 108, 114, 122, 178, 178, 195, 219, 219, 256], "ζ = 3/8*": [18, 18, 38, 57, 57, 75, 95, 95, 109, 109, 113, 122, 178, 178, 195, 219, 219, 256], "ζ = 1/2": [20, 20, 43, 56, 56, 73, 94, 94, 110, 110, 112, 122, 178, 178, 195, 219, 219, 256]}}, "density_of_states": {"bin_width_cm-1": 20, "percent_of_modes": [1, 4, 12, 14, 17, 17, 1, 0, 5, 12, 7, 3, 7, 0]}, "mean_frequency_cm-1": 124, "mean_frequency_by_element_cm-1": {"K": 103, "Mg": 201, "Bi": 69}, "debye_temperature_of_the_mean_frequency_K": 238, "widest_gap_cm-1": 43, "branch_groups": [{"branches": 6, "range_cm-1": [0, 83], "kinetic_energy_percent": {"Bi": 88}}, {"branches": 6, "range_cm-1": [90, 124], "kinetic_energy_percent": {"K": 90}}, {"branches": 6, "range_cm-1": [167, 261], "kinetic_energy_percent": {"Mg": 94}}], "zero_point_energy_meV_per_atom": 23.1, "vibrational_free_energy_meV_per_atom": {"50 K": 22, "100 K": 15, "200 K": -11, "298 K": -50, "600 K": -210, "1000 K": -484}, "vibrational_entropy_J_per_K_mol_atoms": {"50 K": 7.2, "100 K": 17.8, "200 K": 32.5, "298 K": 41.9, "600 K": 59.0, "1000 K": 71.7}, "isochoric_heat_capacity_J_per_K_mol_atoms": {"50 K": 11.4, "100 K": 18.8, "200 K": 23.0, "298 K": 24.0, "600 K": 24.7, "1000 K": 24.9}, "isochoric_specific_heat_at_298_K_J_per_g_K": 0.265, "mean_on_site_force_constant_N_per_m": {"K": 26, "Mg": 60, "Bi": 72}, "rms_displacement_along_one_axis_at_298_K_Å": {"K": 0.152, "Mg": 0.124, "Bi": 0.115}, "rms_displacement_along_one_axis_at_0_K_Å": {"K": 0.067, "Mg": 0.063, "Bi": 0.038}, "rms_displacement_by_axis_at_298_K_Å": {"K": {"c": 0.152, "perpendicular to c": 0.151}, "Mg": {"c": 0.135, "perpendicular to c": 0.118}, "Bi": {"c": 0.123, "perpendicular to c": 0.111}}}, "measured": ["Measured: Debye temperature 212 K (single crystal, calorimetric, T^3 term of heat capacity)."], "structure": {"origin_choice": 2, "cell": {"a": 4.871, "c": 8.343}, "sites": [["K", "2c", 0.25, 0.25, 0.3505], ["Mg", "2a", 0.75, 0.25, 0], ["Bi", "2c", 0.25, 0.25, 0.7933]], "relaxed_in": "r²SCAN+rVV10", "starting_structure": "a calculated one from the Materials Project"}, "ground_state": {"method": "r²SCAN+rVV10", "program": "dft", "energy_above_hull_meV_per_atom": 0, "magnetic_order": "none"}, "notes_on_the_results": {"notes": ["The zone's boundary is listed only where a wave doubles the cell. The softest mode there has 82% of its kinetic energy on Bi, and moves the atoms mostly perpendicular to c."]}, "run_times": {"this_property": ["r²SCAN+rVV10 single point (6 atoms, 432 k-points): 16 s on 4 vCPUs (AMD EPYC).", "r²SCAN+rVV10 single point, 25 runs: from 15 s (6 atoms, 432 k-points) to 70 s (24 atoms, 108 k-points) on 16 vCPUs (AMD EPYC), summing to 16 min.", "r²SCAN DFPT permittivity and Born charges with their ground state (6 atoms, 128 k-points, 432-point k-mesh for the density and further k-points of its own for the field's response): 66 s on 16 vCPUs (AMD EPYC).", "phonopy, phonon spectrum and thermal properties from given force constants (6 atoms): 1 s on 4 vCPUs (AMD EPYC).", "phonopy, phonon density of states from given force constants (6 atoms): 2 s on 4 vCPUs (AMD EPYC).", "phonopy, phonon dispersion from given force constants (6 atoms): 1 s on 4 vCPUs (AMD EPYC).", "Together these used 4.5 vCPU-hours."]}}